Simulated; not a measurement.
{"fragment": "CH3", "formula": "CH3", "covered_by": "hfac*, 4 in the cell, or 2.2 a nm²", "abbreviations": {"hfac": "hexafluoroacetylacetonate, C5HO2F6"}, "face": "θ-CuAl₂(001)", "about": "Part of a network of reactions for the thermal atomic layer deposition of CuAl2 on itself. The slab was cut from the crystal at rev-vdW-DF2's lattice (a = 6.044, c = 4.870 Å), and is 7.1 Å thick, with its lowest 55% of atoms held and Al outermost. In rev-vdW-DF2 it had the lowest surface energy of 29 endings of 9 low-index faces that aren't polar, each in its smallest cell, at chemical potentials midway between those of the film's equilibria with its two neighbouring solids. In rev-vdW-DF2's tests of this slab with Cl, CO and an adatom, a finer k-mesh than the energies' moved an energy of adsorption by up to 0.07 eV (5.8%), a wider cell (where the site was the same) by 0.02 eV (1.8%), and more held layers by 0.10 eV (8.0%), where the percentages are of those energies' mean size. The film is taken to be this form of the crystal, though it may grow in another, or be amorphous.", "method": "Plane-wave PAW DFT in our DFT code. rev-vdW-DF2 made the structures and vibrations, from starts that learned potentials proposed, and r²SCAN+rVV10, optB88-vdW and RPBE are single points on those structures. optB88-vdW is close kin to rev-vdW-DF2, so their agreement shows little. RPBE has no dispersion, so it binds large fragments too weakly, to the slab and to each other. A star marks what is adsorbed. Energies are electronic, with no zero-point energy unless they say so. PET-MAD ran with D3 dispersion. The slab is Al80Cu30, with its lowest 60 atoms held, in a cell of 1.83 nm² by 25 Å, with a dipole correction. Its k-mesh is 2×2 shifted for structures and 3×3 for energies, which are extrapolated from a Gaussian smearing of 0.2 eV. Each energy had a search for lower electronic states. rev-vdW-DF2's also tested for a magnet, and the other methods have spin only where it found one. In a bond or a structure the slab's atoms are marked (s) and the layer's (l), and z is from the slab's highest atom under the layer alone. Atoms count as bonded within 1.22 times the sum of their covalent radii plus 0.1 Å, and hollows of different stacking aren't told apart. Wavenumbers are with the slab held still, so by the reduced mass the stretch of a bond to one of its atoms is too low, by up to about half where that atom is much the lighter. The layer is held still too, so the stretch of a heavy atom's bond to one of its light atoms can be several times too low. The layer's copies are spectators, and whatever the equation names is added to them. Every structure has that same count, which stay whole on the slab but are arranged anew, and its energy is taken against the layer alone, as its own search arranged it, which needn't be the lowest way. What is added can squeeze the spectators into the rest of a small cell, which can cost more than on a wide face at this coverage. Only a metal atom that is added, bare or in a complex, may bond to spectators, and not if one of its ligands is their like. Any other bond to one counts as another species, and so as another step. Whether such a layer would form, or last at a process's temperature, isn't tested here.", "the_layer_alone_in_rev-vdW-DF2": {"copies_by_their_bonds": {"C to 1 Al; O to 1 Al; O to 2 Al": 2, "C to 1 Al; O to 2 Al (×2)": 2}}, "known_errors": ["Against 9 binding energies of H, O and small molecules on Ru, Rh and Ir, derived from measurements, the mean absolute error was 0.33 eV (29% of the mean size) in rev-vdW-DF2, 0.49 (43%) in r²SCAN+rVV10, 0.33 (29%) in optB88-vdW and 0.29 (25%) in RPBE. In rev-vdW-DF2, all of them were too strong. RPBE's error is mostly that of NH₃ and two alkanes, which it binds too weakly or not at all. In rev-vdW-DF2, 7 differences between them of over 0.2 eV (0.61 on average) were 25% off, and 100% had the right sign. So rev-vdW-DF2 missed our pass mark (0.2 eV and 25%, with differences under 50% off and 85% right in sign). Trends between faces are barely tested. No measured case had a halogen, a precursor or a large ligand, or was on Mo or a compound.", "That check is of clean faces. Among spectators only two values were checked, water's binding among O on Ru and CO's barrier to burning among O on Rh (with 0.44 of a layer, against the measured 0.5), and the mean absolute error was 0.18 eV (20% of the mean size) in rev-vdW-DF2, 0.33 (37%) in r²SCAN+rVV10, 0.18 (21%) in optB88-vdW and 0.27 (30%) in RPBE. These are too few for a pass.", "A lower arrangement may exist. A fragment that is no step's reactant has seldom had such a start.", "Of 161 random states and tops on covered faces, a search twice as long from another seed found one lower by over 0.1 eV for 29 (18%), by 1.12 eV at most, and only a higher one for 25. It found one for 1 of the 2 that had none.", "In 14 random cases with no spin in the narrower cells, VASP's r²SCAN+rVV10 gave the saddles' heights over their two ends within 0.008 eV of this program's on average (1.0% of their mean size), and 0.04 eV at worst."], "search": "The learned potential PET-MAD relaxed 122 starts, and then 64 changes to the lowest. Some were set aside, as a spectator broke up (9 starts); it bonded to a spectator (5 starts). Another learned potential relaxed the lowest again. DFT relaxed 4 of the proposed structures.", "reaction": "CH3(g) → CH3*", "its_energy_eV": {"covered": {"rev-vdW-DF2": -2.23, "r²SCAN+rVV10": -2.06, "optB88-vdW": -2.29, "RPBE": -1.71, "range": "0.58 eV, 28% of their mean size (0.23 eV without RPBE)", "signs": "agree"}, "clean": {"rev-vdW-DF2": -2.27, "r²SCAN+rVV10": -2.11, "optB88-vdW": -2.3, "RPBE": -1.95}}, "rise_from_the_clean_face_eV": {"rev-vdW-DF2": 0.04, "r²SCAN+rVV10": 0.05, "optB88-vdW": 0.01, "RPBE": 0.24, "range": "0.23 eV, of values near zero (0.04 eV without RPBE)", "signs": "too near zero to tell"}, "in_rev-vdW-DF2": {"bonded": "C to 1 Al", "bonded_on_the_clean_face": "C to 1 Al", "bonds_to_the_slab_Å": {"C1–Al(s)": [1.99]}, "own_bonds_Å": {"C1–H2": 1.1, "C1–H3": 1.1, "C1–H4": 1.1}, "bader_charge_e": -0.66, "bader_charges_e": {"C1": -0.69, "H2": -0.01, "H3": 0.03, "H4": 0.01}, "work_function_eV": {"the_layer_alone": 5.09, "with_it": 5.09}, "to_the_nearest_spectators_Å": ["H3–F(l) 2.42", "H3–F(l) 2.56", "H2–F(l) 3.18"], "structure_Å": "C1 0.00 0.00 2.07; H2 -0.36 1.02 2.26; H3 -0.65 -0.70 2.61; H4 1.02 -0.10 2.49; Al(s) 0.00 -0.45 0.13; F(l) -0.23 -2.67 3.94; F(l) -2.65 -2.08 1.79; F(l) -3.48 1.57 2.54"}, "notes": ["Some of the clean face's values are from a cell of another width."], "notes_on_the_results": {"doubts": ["CH3*, with the layer, moves an atom of the slab by about 0.81 Å, so it doesn't simply lie on the face as that was cut."]}, "run_times": ["a search for a fragment's layers with the learned potential PET-MAD (208 atoms): 3,384 s on 16 vCPUs (AMD EPYC).", "anneals by molecular dynamics, and relaxations with a learned potential, and not DFT (166 atoms): 98 s on one shared H100.", "relaxations with a learned potential, and not DFT, 2 runs (166 to 170 atoms): 2 s each on one shared H100.", "rev-vdW-DF2 relaxation of a slab in our DFT code, 9 runs (166 to 170 atoms): 114 to 624 s each on 16 vCPUs (AMD EPYC, Intel Xeon).", "rev-vdW-DF2 single point on a slab in our DFT code, with a search for lower electronic states, 6 runs (166 to 170 atoms): 51 to 650 s each on 16 vCPUs (AMD EPYC, Intel Xeon).", "a search for a fragment's poses with the learned potential PET-MAD (114 atoms): 247 s on 16 vCPUs (Intel Xeon).", "a search for a fragment's poses among spectators with the learned potential PET-MAD (170 atoms): 2,093 s on 16 vCPUs (Intel Xeon).", "r²SCAN+rVV10 single point on a slab in our DFT code, with a search for lower electronic states, 3 runs (166 to 170 atoms): 278 to 359 s each on 16 vCPUs (AMD EPYC, Intel Xeon).", "optB88-vdW single point on a slab in our DFT code, with a search for lower electronic states, 3 runs (166 to 170 atoms): 88 to 374 s each on 16 vCPUs (AMD EPYC, Intel Xeon).", "RPBE single point on a slab in our DFT code, with a search for lower electronic states, 3 runs (166 to 170 atoms): 89 to 290 s each on 16 vCPUs (AMD EPYC, Intel Xeon).", "rev-vdW-DF2 force constants of an adsorbate by finite differences in our DFT code (170 atoms): 573 s on 16 vCPUs (AMD EPYC)."]}